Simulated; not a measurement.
{"kind": "the pinning of a ferroelectric domain wall by a point defect", "material": "ZrO₂", "phase": "the polar orthorhombic phase (Pca2₁), with its long axis a, its polar and spacer layers of oxygen stacked along b, and its polar axis c. Its non-polar parent is taken as the cubic fluorite", "condition": "on its own relaxed lattice", "wall": "180° wall on (010), with the tetragonal pattern kept and the polar layers in register", "domains": "B is A under the operation (−a,b,−c) about a cation's site of the cubic fluorite. The tetragonal pattern is the oxygen columns' alternating shift along a.", "route": "As the wall moves, each oxygen stays within its own tetrahedron of cations.", "defect": "a vacancy of O, neutral", "site": "at (0.25, 0.75, 0.25) of the non-polar parent's cell. The oxygen's site has 3 cation neighbours in A and 3 in B", "method": "Plane-wave PAW DFT at 0 K, with no applied field and no zero-point energy, in our DFT code, whose builds are named with the runs below. The main method is r²SCAN+rVV10, on whose forces the structures were relaxed. The periodic cell has 264 sites and two walls, and is 56 Å long. Its vectors are held at the clean cell's, midway through a step. The defect repeats every 7.3 Å along the wall, one to 54 Å², and every energy is for that area. One wall was put at 4 places, 5.1 Å apart. At each, the defect began on its own site, wherever the switching had carried that, and its diffusion wasn't searched. Deep in a domain the defect lies 15.3 Å or more from either wall. Each time DFT relaxed it, the learned potential PET-MAD then relaxed 11 shaken copies, and DFT tried the lowest other forms that it found, and those from the wall's other places, if any. PET-MAD also relaxed up to 22 starts each time with one nearby oxygen moved by about 1 Å. DFT tried up to three low forms from those, and any like forms from the other places, short of a hop, which lowered none of the structures. Switching carries the defect along, and a wall that leaves it behind wasn't calculated. A wall's stated distance leaves out any slide or lean of under a fifth of a step. At its lowest place, the host's moves and any empty site count from a clean cell whose wall lies only about there, which can shift them by 0.1 Å or more. A climbing elastic band joins each place to the next. It began on the clean wall's path, and on another too where PET-MAD found a lower one from other orders of the moving rows. The values in r²SCAN, PBEsol, LDA and HSE06 are single points on the main method's structures, stretched to each one's own lattice, which tend to agree better than separate relaxations would. At this wall the LDA can favour the form halfway through a step, where it usually has no point. So its barriers, which count from a band's ends, can lie far under its highest climbs, as they did by 21 to 69% in three alloys that are rich in Zr. Our DFT code's energies are on a shifted 2×2×1 k-mesh, at a cutoff of 540 eV (510 in HSE06). Its search for lower electronic states was on for each of those points. They began as closed shells, and all of the main method's were also tested with spin.", "numerical_checks": "For 55 cases in AlN, GaN and ZnO, a cell of 1.5 or 2 times the area, with longer columns, changed 54 bindings by 0.012 eV on average (7% of their mean size, and 0.15 eV at most, though some under 0.04 eV rose by half or more), and one by 0.22 eV, or 46% (GaN's N vacancy with a charge of +3, which took another form in the wider cell). But the barrier through the defect, less the clean wall's, fell in 46 of the 47 that have one, on average by about 100% of its mean size, and in nine enough to change its sign. For three defects in PbTiO₃, at 2.25 times the area, those two changes were 27% and 87%. For six at HfO₂'s Pbca wall, at twice the area, they were 7% and 104%, and for a charged vacancy the second changed sign. At another of HfO₂'s (010) walls three bindings fell by 8 to 38%, most for a charged vacancy that had held the wall partway through a step. So barriers, and such bindings, hold only for the cell that is named. Other walls of fluorites, and the niobates, hadn't been compared so. In 16 cases VASP's bindings on the same structures differed by 4% on average. Three times as many shaken copies changed none of 15 defects in AlN, HfO₂ and PbTiO₃ by over 1 meV, but shakes can miss a lower form altogether. Only fluorites can have had such starts, and the method says if they did. ", "series": ["The 180° wall on (010), with the tetragonal pattern kept and the polar layers in register, moving so that each oxygen stays within its own tetrahedron of cations, in ZrO₂, on its own relaxed lattice, with a defect at (0.25, 0.75, 0.25) of the non-polar parent's cell, in a supercell of 264 sites, changing the defect", "The 180° wall on (010), with the tetragonal pattern kept and the polar layers in register, moving so that each oxygen stays within its own tetrahedron of cations, with a vacancy of O, neutral, at (0.25, 0.75, 0.25) of the non-polar parent's cell, in a supercell of 264 sites, changing the crystal"], "lab_check": "No measured wall energy, barrier or binding energy was found for HfO₂ or ZrO₂, so these values are unchecked. Of the first twelve 180° walls calculated in Hf₀.₅Zr₀.₅O₂, the main method's lowest is the one that is locally Pbca, which is the one that has been imaged (PMC8814215). That is a weak test, since earlier calculations agree. A preprint's line scans find more La at two of HfO₂'s walls than in the domains (arXiv:2603.15041), and our mark, set beforehand, was that La paired with a vacancy binds by over 0.05 eV at more than half of the walls. It does so at four of the six that were calculated, one of them by only 0.07 eV, and the other two give no binding, since the vacancy hops. That too is weak, as it tests only a sign, and our rule for telling a hop was settled after those runs.", "frame": "The wall lies in the xy plane, with the domain A above it and B below, and a step moves it upwards, so that B grows. From the non-polar parent, A's cations are shifted against its anions towards +x, and B's towards −x, and at a 90° wall both towards +z as well. A row is a line of atoms along x.", "meanings": "The binding energy is how far the lowest of the wall's places lies below the defect deep in the domain that it prefers. It's about zero or negative for a defect that repels the wall. It's counted from the named site, and another may be far lower even in a domain. The highest climb is the largest rise from any place to a later one as the wall passes, where steps beyond those calculated are taken to have the clean barrier.", "binding_energy_eV": {"r²SCAN+rVV10": 0.18, "r²SCAN": 0.185, "PBEsol": 0.117, "LDA": 0.085, "HSE06": 0.19}, "energy_deep_in_B_less_that_deep_in_A_eV": {"r²SCAN+rVV10": 0.0, "r²SCAN": -0.001, "PBEsol": 0.0, "LDA": 0.001, "HSE06": -0.001}, "clean_wall's_barrier_eV": {"r²SCAN+rVV10": 0.096, "r²SCAN": 0.056, "PBEsol": 0.098, "LDA": 0.174, "HSE06": 0.041}, "barrier_of_the_step_through_the_defect_upwards_and_downwards_eV": {"r²SCAN+rVV10": [0.131, 0.012], "r²SCAN": [0.136, 0.014], "PBEsol": [0.117, 0.039], "LDA": [0.084, 0.031], "HSE06": [0.144, 0.021]}, "highest_climb_to_pass_the_defect_upwards_and_downwards_eV": {"r²SCAN+rVV10": [0.276, 0.276], "r²SCAN": [0.242, 0.243], "PBEsol": [0.216, 0.216], "LDA": [0.262, 0.259], "HSE06": [0.231, 0.232]}, "agreement": "The methods agree on the sign of the defect's binding energy to the wall, and span 55% of the largest value. The methods disagree on the sign of the barrier of the step through the defect, as the mean of its two directions, less the clean wall's, and span 136% of the largest value. The methods agree on the sign of the highest climb to pass the defect, in the harder direction, less the clean wall's barrier, and span 54% of the largest value.", "as_the_wall_passes": {"states": ["defect deep in A", "wall 5.2 Å below the defect", "top of band 1", "wall 0.1 Å below the defect", "top of band 2", "wall 5.0 Å above the defect", "top of band 3", "wall 10.1 Å above the defect", "defect deep in B"], "energies_eV": {"r²SCAN+rVV10": [0.0, -0.061, -0.05, -0.18, -0.049, -0.061, 0.093, -0.002, 0.0], "r²SCAN": [0.0, -0.06, -0.05, -0.186, -0.05, -0.064, 0.053, -0.003, -0.001], "PBEsol": [0.0, -0.04, -0.001, -0.117, 0.0, -0.039, 0.099, 0.0, 0.0], "LDA": [0.0, -0.035, -0.003, -0.085, -0.002, -0.033, 0.176, 0.001, 0.001], "HSE06": [0.0, -0.062, -0.046, -0.191, -0.047, -0.068, 0.035, -0.004, -0.001]}}, "in_r²SCAN+rVV10": {"clean_wall_energy_mJ_per_m2": 309, "single_domain": {"lattice_Å": {"a": 5.271, "b": 5.06, "c": 5.083}, "change_of_polarisation_as_the_wall_passes_by_Berry_phases_µC_per_cm2": 107.4}, "deep_in_A": {"a vacancy of O": {"distances_of_the_nearest_counter_ions_from_the_empty_site_Å": [2.04, 2.17, 2.17, 3.23]}, "furthest_move_of_a_host_atom": "O, by 0.08 Å"}, "deep_in_B": {"a vacancy of O": {"distances_of_the_nearest_counter_ions_from_the_empty_site_Å": [2.03, 2.17, 2.18, 3.24]}, "furthest_move_of_a_host_atom": "O, by 0.09 Å"}, "at_the_lowest_of_the_wall's_places": {"a vacancy of O": {"distances_of_the_nearest_counter_ions_from_the_empty_site_Å": [2.0, 2.0, 2.44, 2.44]}, "furthest_move_of_a_host_atom": "O, by 0.10 Å"}}, "from_the_last_filled_level_to_the_first_empty_one_on_the_k-mesh_deep_in_A_deep_in_B_and_at_the_lowest_place_eV": {"r²SCAN+rVV10": [1.38, 1.38, 1.6], "HSE06": [1.96, 1.95, 2.26], "with_the_walls_and_no_defect": {"r²SCAN+rVV10": 4.56, "HSE06": 5.69}}, "structure_in_r²SCAN+rVV10": {"about": "The atoms within 3.9 Å of the defect at the lowest of the wall's places, in Å from it.", "atoms": ["Zr 1.229 0.974 1.245", "Zr -1.231 0.973 -1.245", "Zr 1.293 -1.615 -1.285", "Zr -1.294 -1.615 1.287", "O -2.461 -0.575 -0.065", "O 2.462 -0.574 0.065", "O 0.002 -2.533 0.002", "O -0.067 -0.495 2.522", "O 0.067 -0.496 -2.522", "O 0.001 2.618 0.002", "O 0.049 2.098 -2.470", "O -0.050 2.098 2.472", "O -2.549 2.016 -0.015", "O 2.553 2.015 0.019", "O -2.436 -0.092 -2.642", "O 2.436 -0.089 2.643", "O -2.641 -0.085 2.594", "O 2.643 -0.087 -2.594"]}, "run_times": ["r²SCAN+rVV10 relaxation of the unit cell in our DFT code, with starts or steps proposed by the learned potential PET-MAD, and its Berry phases (12 atoms): 42 s on 8 vCPUs (AMD EPYC).", "r²SCAN+rVV10 relaxations and elastic bands of a clean wall in our DFT code, with starts or steps proposed by the learned potential PET-MAD and a rough term for long-range fields (132 atoms): 6,799 s on 16 vCPUs (Intel Xeon).", "r²SCAN+rVV10 single points in our DFT code, with a search for lower electronic states, 3 runs (132 to 264 atoms): 1,105 to 19,048 s each on 16 vCPUs (Intel Xeon, Intel Xeon 6975P-C).", "r²SCAN+rVV10 relaxations and elastic bands of the clean wall in the defect's cell, in our DFT code, with starts or steps proposed by the learned potential PET-MAD (264 atoms): 3,686 s on 32 vCPUs (Intel Xeon).", "r²SCAN+rVV10 relaxations of the defect with the wall at one place, in our DFT code, with starts or steps proposed by the learned potential PET-MAD, 6 runs (263 atoms): 383 to 1,120 s each on 16 vCPUs (AMD EPYC, Intel Xeon).", "r²SCAN+rVV10 relaxations in our DFT code, where the defect's forms at the wall's places differed, from each other's: 15 s on 16 vCPUs (Intel Xeon).", "a search by the learned potential PET-MAD for forms of the defect with one anion moved far, and r²SCAN+rVV10 relaxations in our DFT code of any low ones, 6 runs (263 atoms): 100 to 2,378 s each on 16 vCPUs (AMD EPYC, Intel Xeon).", "r²SCAN+rVV10 elastic bands of one step of the wall, in our DFT code, with starts or steps proposed by the learned potential PET-MAD, 3 runs (263 atoms): 3,157 to 12,949 s each on 16 vCPUs (Intel Xeon).", "r²SCAN relaxation of the unit cell in our DFT code, with starts or steps proposed by the learned potential PET-MAD, and its Berry phases (12 atoms): 49 s on 8 vCPUs (AMD EPYC).", "r²SCAN single points in our DFT code, with a search for lower electronic states, 2 runs (263 to 264 atoms): 2,445 to 6,008 s each on 16 vCPUs (Intel Xeon).", "PBEsol relaxation of the unit cell in our DFT code, with starts or steps proposed by the learned potential PET-MAD, and its Berry phases (12 atoms): 51 s on 8 vCPUs (AMD EPYC).", "PBEsol single points in our DFT code, with a search for lower electronic states, 2 runs (263 to 264 atoms): 599 to 748 s each on 16 vCPUs (Intel Xeon).", "LDA relaxation of the unit cell in our DFT code, with starts or steps proposed by the learned potential PET-MAD, and its Berry phases (12 atoms): 42 s on 8 vCPUs (AMD EPYC).", "LDA single points in our DFT code, with a search for lower electronic states, 2 runs (263 to 264 atoms): 465 to 621 s each on 16 vCPUs (AMD EPYC).", "HSE06 relaxation of the unit cell in our DFT code, with starts or steps proposed by the learned potential PET-MAD (12 atoms): 51 s on 8 vCPUs (AMD EPYC).", "HSE06 single points in our DFT code, with a search for lower electronic states, 2 runs (263 to 264 atoms): 11,315 to 11,445 s each on 32 vCPUs (AMD EPYC, Intel Xeon)."]}